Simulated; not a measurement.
{"formula": "Ag3SbI2F6", "space_group": "C2/m", "property": "refractive index and optical absorption", "method": {"name": "r²SCAN by independent particles, moved to HSE06's gap, without excitons, local fields, phonons or spin–orbit coupling", "program": "dft", "known_error": "In our tests on 54 crystals with direct gaps over 1.2 eV, it missed the refractive index measured below the gap by 3% on average, while Abbe numbers were about a quarter too high, and absorption near the edge was often only half the measured."}, "notes": ["If p, d or f levels of Sb and I form a band edge, spin–orbit coupling mixes them, which can brighten a weak or forbidden transition, though not one that parity forbids, and can shrink the spread between polarisations.", "The onsets share the error of HSE06's gap. In our tests on 80 compounds of Cu or Ag, HSE06 missed the measured gap by 0.35 eV on average, and was usually too narrow.", "The remaining notes are on the crystal's structure and ground state.", "r²SCAN puts Cu's and Ag's filled d levels too high, so such a compound's gap is typically 1 to 2 eV too narrow, and can close."], "structure": {"cell": {"a": 14.127, "b": 7.337, "c": 4.874, "beta": 92.77}, "sites": [["Ag", "2a", 0, 0, 0], ["Ag", "4f", 0.25, 0.25, 0.5], ["Sb", "2d", 0, 0.5, 0.5], ["I", "4i", 0.1893, 0, 0.1224], ["F", "4i", 0.3896, 0, 0.7076], ["F", "8j", 0.0561, 0.315, 0.7271]], "relaxed_in": "r²SCAN", "starting_structure": "a calculated one from the Alexandria database"}, "values": {"refractive_index_at_long_wavelengths": 1.87, "electronic_permittivity": 3.49, "refractive_index_at_589_nm": 1.92, "refractive_index_at_589_nm_by_polarisation": {"at 33° from a": 1.86, "along b": 1.92, "at 36° from c": 1.99}, "birefringence_at_long_wavelengths": 0.12, "birefringence_at_589_nm": 0.135, "abbe_number": 21, "onset_of_direct_absorption_at_1_per_μm_eV": 3.86, "onset_above_band_gap_eV": 1.0, "onset_of_direct_absorption_at_10_per_μm_eV": 4.34, "direct_absorption_at_589_nm_per_μm": 0, "efficiency_of_an_ideal_solar_cell_0.5_μm_thick_by_direct_absorption_percent": 0.9}, "ground_state": {"method": "r²SCAN", "program": "dft", "energy_above_hull_meV_per_atom": 0, "magnetic_order": "none"}, "notes_on_the_results": {"notes": ["Every transition is moved up by 0.75 eV, which makes the least direct gap 2.87 eV, as in HSE06. That is also its band gap, to within 0.02 eV.", "The transition across r²SCAN's least direct gap, at Γ, is forbidden or nearly so: its Kane energy 2|p|²/m is under 0.01 eV. The first transition at that point whose mean Kane energy is 1 eV or more lies 1.49 eV higher.", "Direct absorption that is under 1 per μm, but can still matter in a thick piece, begins at the least direct gap of 2.87 eV.", "Some polarisation reaches 1 per μm at 3.81 eV, and at 4.03 eV all of them do, a spread of 0.22 eV. The first polarisation lies along b and the last at 43° from a, 90° apart.", "Up to 10 eV, the mean ε₂, smoothed by 0.1 eV, has peaks of 1.5 at 4.5 eV, 3.3 at 5.3 eV, 3.9 at 6.4 eV and 4.3 at 7.9 eV.", "Sunlight (AM1.5G) offers 2.7 mA/cm² above the band gap of 2.86 eV, of which a film 500 nm thick on a mirror, with no reflection at its front, absorbs 0.4. With only the radiative loss of a perfect absorber with that gap, a film's efficiency would be 0.9%."]}, "run_times": {"this_property": ["HSE06 single point with band energies (12 atoms, 36 k-points, bands at 4 k-points): 41 s on 16 vCPUs (Intel Xeon).", "r²SCAN single point with independent-particle optics (12 atoms, 64 k-points, 123 bands, k·p interpolation between the k-points): 64 s on 4 vCPUs (Intel Xeon).", "r²SCAN single point with independent-particle optics (12 atoms, 64 k-points, 1 k-point for the optics, 20 empty bands): 25 s on 4 vCPUs (Intel Xeon).", "Together these used 17 vCPU-minutes."]}}